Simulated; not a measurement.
{"formula": "GdOCl", "space_group": "P4/nmm", "property": "phonon spectrum", "method": {"name": "harmonic phonons by finite displacements in r²SCAN", "program": "The DFT code for the forces and phonopy 4.13 for the interpolation, with our own scripts for the force constants and sums", "known_error": "In our tests of r²SCAN on magnetic insulators, mostly with a U, the highest optical frequency at Γ, without any longitudinal shift, was typically 1% from the measured one and at worst 35% (17 crystals), and the entropy, which lacks the spins' part, up to 22% too low (4)."}, "notes": ["The force constants are from frozen waves at 8 distinct wavevectors, on a superlattice that is at least 11 Å across.", "The LO–TO splitting is from Born charges and ε∞ found by perturbation theory with PBEsol, on the crystal as relaxed in PBEsol, so the longitudinal modes and the highest frequency are less sure than the rest.", "The optical frequencies at Γ are without the shift of the longitudinal modes.", "The sums over the modes are given whether or not the crystal survives to each temperature, and leave out anharmonicity, thermal expansion and the spins' part.", "An instability between the calculated wavevectors could be missed, as could a weak one to a uniform strain.", "The Debye temperature is that of a Debye spectrum with the same mean frequency, and can lie far from the usual one, which rests on the sound waves.", "The dispersion's lines are in the reciprocal axes of the conventional cell, and run from Γ up to the wave that doubles the primitive cell. A point with * is interpolated, which is least sure for the lowest branches, and can make a real mode imaginary. At ζ = 0 the longitudinal modes have their shift for that direction.", "The remaining notes are on the crystal's structure and ground state.", "The gap in r²SCAN is typically 20 to 30% too narrow, by our tests.", "r²SCAN can choose the wrong magnetic order, or give one to a crystal that really has none."], "structure": {"origin_choice": 2, "cell": {"a": 3.935, "c": 6.759}, "sites": [["Gd", "2c", 0.25, 0.25, 0.1703], ["O", "2a", 0.75, 0.25, 0], ["Cl", "2c", 0.25, 0.25, 0.6303]], "relaxed_in": "r²SCAN", "starting_structure": "a calculated one from the Materials Project"}, "values": {"has_imaginary_modes": false, "highest_frequency_cm-1": 586, "optical_frequencies_at_gamma_cm-1": [103, 103, 114, 114, 151, 175, 189, 189, 226, 343, 343, 369, 497, 497, 497], "highest_longitudinal_frequency_at_gamma_cm-1": 557, "frequencies_at_zone_boundary_cm-1": {"Z": [38, 38, 62, 96, 96, 117, 117, 154, 187, 187, 225, 228, 343, 343, 369, 496, 496, 564], "M": [80, 80, 118, 118, 122, 122, 191, 191, 191, 191, 211, 211, 321, 321, 348, 348, 586, 586], "R": [84, 84, 99, 99, 116, 116, 149, 149, 191, 191, 214, 214, 393, 393, 430, 430, 510, 510], "X": [98, 98, 100, 100, 130, 130, 150, 150, 181, 181, 207, 207, 391, 391, 430, 430, 515, 515], "A": [108, 108, 109, 109, 126, 126, 186, 186, 196, 196, 201, 201, 321, 321, 349, 349, 579, 579]}, "dispersion_cm-1": {"(ζ, 0, 0)": {"ζ = 0": [0, 0, 0, 103, 114, 114, 141, 151, 175, 189, 189, 226, 343, 369, 494, 497, 497, 497], "ζ = 1/8*": [26, 32, 50, 107, 114, 126, 138, 149, 174, 186, 191, 225, 351, 368, 474, 492, 498, 510], "ζ = 1/4*": [53, 61, 89, 111, 117, 132, 143, 152, 174, 178, 194, 221, 368, 372, 445, 479, 505, 517], "ζ = 3/8*": [80, 83, 106, 108, 126, 133, 137, 166, 173, 178, 200, 215, 375, 400, 415, 458, 511, 518], "ζ = 1/2": [98, 98, 100, 100, 130, 130, 150, 150, 181, 181, 207, 207, 391, 391, 430, 430, 515, 515]}, "(ζ, ζ, 0)": {"ζ = 0": [0, 0, 0, 103, 114, 114, 141, 151, 175, 189, 189, 226, 343, 369, 494, 497, 497, 497], "ζ = 1/8*": [37, 42, 69, 100, 122, 129, 145, 145, 175, 185, 192, 224, 337, 369, 465, 478, 513, 521], "ζ = 1/4": [72, 81, 94, 112, 127, 131, 149, 158, 180, 182, 200, 222, 327, 364, 418, 426, 550, 550], "ζ = 3/8*": [84, 85, 111, 116, 119, 128, 172, 182, 184, 191, 208, 218, 322, 354, 358, 370, 575, 577], "ζ = 1/2": [80, 80, 118, 118, 122, 122, 191, 191, 191, 191, 211, 211, 321, 321, 348, 348, 586, 586]}, "(0, 0, ζ)": {"ζ = 0": [0, 0, 0, 103, 103, 114, 114, 175, 189, 189, 217, 226, 343, 343, 369, 497, 497, 557], "ζ = 1/8*": [14, 14, 22, 102, 102, 115, 115, 172, 189, 189, 219, 226, 343, 343, 369, 497, 497, 558], "ζ = 1/4*": [26, 26, 42, 100, 100, 116, 116, 165, 188, 188, 222, 227, 343, 343, 369, 497, 497, 560], "ζ = 3/8*": [35, 35, 56, 97, 97, 117, 117, 157, 188, 188, 224, 228, 343, 343, 369, 496, 496, 563], "ζ = 1/2": [38, 38, 62, 96, 96, 117, 117, 154, 187, 187, 225, 228, 343, 343, 369, 496, 496, 564]}}, "density_of_states": {"bin_width_cm-1": 40, "percent_of_modes": [1, 5, 20, 14, 17, 10, 0, 0, 6, 9, 4, 3, 3, 6, 2]}, "mean_frequency_cm-1": 241, "mean_frequency_by_element_cm-1": {"Gd": 131, "O": 426, "Cl": 164}, "debye_temperature_of_the_mean_frequency_K": 461, "widest_gap_cm-1": 93, "branch_groups": [{"branches": 12, "range_cm-1": [0, 228], "kinetic_energy_percent": {"Cl": 49, "Gd": 49}}, {"branches": 6, "range_cm-1": [321, 586], "kinetic_energy_percent": {"O": 96}}], "zero_point_energy_meV_per_atom": 44.7, "vibrational_free_energy_meV_per_atom": {"50 K": 44, "100 K": 41, "200 K": 26, "298 K": 2, "600 K": -114, "1000 K": -326}, "vibrational_entropy_J_per_K_mol_atoms": {"50 K": 2.6, "100 K": 8.9, "200 K": 19.9, "298 K": 28.1, "600 K": 44.3, "1000 K": 56.7}, "isochoric_heat_capacity_J_per_K_mol_atoms": {"50 K": 5.7, "100 K": 12.5, "200 K": 19.1, "298 K": 21.7, "600 K": 24.0, "1000 K": 24.6}, "isochoric_specific_heat_at_298_K_J_per_g_K": 0.312, "mean_on_site_force_constant_N_per_m": {"Gd": 199, "O": 181, "Cl": 63}, "rms_displacement_along_one_axis_at_298_K_Å": {"Gd": 0.074, "O": 0.08, "Cl": 0.108}, "rms_displacement_along_one_axis_at_0_K_Å": {"Gd": 0.032, "O": 0.053, "Cl": 0.057}, "rms_displacement_by_axis_at_298_K_Å": {"Gd": {"c": 0.081, "perpendicular to c": 0.071}, "O": {"c": 0.094, "perpendicular to c": 0.073}, "Cl": {"c": 0.098, "perpendicular to c": 0.113}}}, "ground_state": {"method": "r²SCAN", "program": "dft", "energy_above_hull_meV_per_atom": 0, "magnetic_order": "antiferromagnetic"}, "notes_on_the_results": {"notes": ["The zone's boundary is listed only where a wave doubles the cell. The softest mode there has 91% of its kinetic energy on Gd, and moves the atoms mostly perpendicular to c. Gd moves furthest.", "The forces are those of its calculated antiferromagnetic order at 0 K."]}, "run_times": {"this_property": ["r²SCAN single point (12 atoms, 64 k-points, spin-polarised): 19 s on 4 vCPUs (AMD EPYC).", "r²SCAN single point, 25 runs (spin-polarised): from 9 s (12 atoms, 64 k-points) to 41 s (48 atoms, 16 k-points) on 16 vCPUs (AMD EPYC), summing to 8.2 min.", "PBEsol single point, 2 runs (12 atoms, spin-polarised): 9 s (50 k-points) and 14 s (196 k-points) on 4 vCPUs (AMD EPYC).", "PBEsol relaxation (12 atoms, 50 k-points, spin-polarised, 7 steps): 17 s on 4 vCPUs (AMD EPYC).", "PBEsol single point with band energies, 2 runs (12 atoms, 196 k-points, spin-polarised): 14 s (bands at 10 k-points) and 24 s (bands at 40 k-points) on 4 vCPUs (AMD EPYC).", "PBEsol DFPT permittivity and Born charges with their ground state (12 atoms, 50 k-points, further k-points of its own for the field's response, spin-polarised): 16 s on 16 vCPUs (AMD EPYC).", "phonopy, phonon spectrum and thermal properties from given force constants (6 atoms): 2 s on 4 vCPUs (Intel Xeon).", "phonopy, phonon density of states from given force constants (6 atoms): 2 s on 4 vCPUs (Intel Xeon).", "phonopy, phonon dispersion from given force constants (6 atoms): 1 s on 4 vCPUs (Intel Xeon).", "Together these used 2.4 vCPU-hours."]}}